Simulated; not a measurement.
{"material": "amorphous SiO₂/largely crystalline HfO₂ with an oxide layer of In, at 10.9×10¹⁴ cations/cm²", "family": "thinner and thicker dipole layers between amorphous silica and largely crystalline hafnia", "design": {"dopant": "In", "codopant": null, "share": 50, "cations": 12}, "added_cations_1e14_per_cm2": {"In": 10.88}, "method": "Learned potentials made this structure. NEP89 quenched the two films, and PET-MAD relaxed them, and then, with every mass set to 25 u, melted the middle of the stack at 5000 K, held it at 3200 K for 4.5 ps, cooled it to 1400 K in 9 ps and then to 100 K, and relaxed it. r²SCAN at 500 eV (PAW, Γ point, dipole correction) then relaxed it for up to 12 steps, towards 0.12 eV/Å. Atoms tagged 0 stayed where the potentials put them, and those tagged 2 moved as one body. The undoped stacks' and crystalline oxides' values were calculated beforehand in the DFT code, with the same PAW files. A threshold shift is the vacuum step of a blank, which is the same stack with a layer of HfO₂, less this stack's. The blank's layer has as many cations as this one. What HSE06 adds to the blank is taken from a blank with eight. No cell was tested for whether bonds still join the silica to the hafnia.", "check_against_measurements": "At this dose the method failed its check. With La, Al and Y, mean shifts from the blank were 0.37 V off, where predicting no shift gives 0.29, though the three came out in the measured order. From the stack with no layer, which wasn't the check's zero, they were 0.20 V off. The measured values were interpolated or scaled from other doses, and the other elements and quantities are unchecked at this one. No measured shift was compared for In.", "limits": "There is no silicon channel, gate metal or fixed charge, and the layer was put at the interface by hand. The potentials have no explicit long-range electrostatics. PET-MAD's energies favour large dipoles more than r²SCAN's do, so it probably exaggerates differences between layers. The slab's free faces can set its gap. The melt's height is fixed by an assumed volume for each oxide, which the added thickness mostly repeats.", "note": "This is one small glass. Its step scatters from glass to glass by 0.6 to 1.2 V, depending on the layer, so only the mean of many is a prediction. A state's shares are as the DFT code divides it among the atoms, and another division would give other shares.", "zero_of_the_shifts": "The blank only adds HfO₂ to HfO₂, which should shift nothing, yet its vacuum step lies 0.41 ± 0.05 V from that of the stack with no layer, for an unknown cause. So the zero of these shifts is unsure by about that much, and those from the blank were mostly more negative than the measured ones. This layer's mean shift is negative from the blank and positive from the stack with no layer, so the calculation doesn't show which way it moves a threshold.", "threshold_shift_of_all_cells_V": {"mean": -0.212, "standard_error": 0.07, "cells": 126, "mean_from_the_stack_with_no_layer": 0.197}, "left_out_of_the_mean_because": "the gap was under 0.2 eV", "r2SCAN": {"vacuum_step_hafnia_less_silica_eV": -1.942, "slab_gap_eV": 0.068, "highest_filled_state_shares": {"O": 0.93, "Si": 0.06, "Hf": 0.0, "In": 0.01}, "lowest_empty_state_shares": {"O": 0.58, "Si": 0.02, "Hf": 0.01, "In": 0.39}, "threshold_shift_V": 0.603, "largest_force_left_eV_per_angstrom": 0.144, "dopants": {"In": {"effective_coordination_number": 4.45, "oxygen_bond_angstrom": 2.112, "share_of_its_oxygens_on_Si": 0.4, "share_of_its_oxygens_on_Hf": 0.37}}, "Si_O_Si_bridges": 43, "oxygens_on_one_Si": 10, "O_O_bonds": 0}, "structure_from_the_learned_potentials": {"cell_angstrom": [10.5, 10.5, 30.0], "elements": "O O O O O O O O O O Si O O Si O Si O Si Si Si O O Si O Si Si O O O O O O O O O Si Si Si Si O O O O Si Si Si Si O O O O O O Si O Si Si Si O Si Si O O O Si O O O O O O O Hf O O Hf O O O Hf Hf O Hf O Hf Hf Hf Hf O Hf O O Hf O O O Hf Hf Hf O O O O O O O O O O O O Hf Hf O Hf Hf O O O Hf O O Hf O O O O O Hf O O O O O O Hf O O Hf O O O O Hf In O O In O In O O O O O In O In O O O In O O O In In O O In O In In In", "tags": "000000101001100110010111001110000001011111110011010100101011101010111111111211222211112211212122112222211112221211221211111121212122122122112222111111111111111111111111111111", "positions_angstrom": [[5.554, 1.892, 6.148], [6.562, 4.452, 5.64], [10.26, 9.547, 7.585], [0.335, 1.472, 8.704], [4.855, 10.169, 7.512], [3.696, 0.195, 5.172], [7.484, 7.967, 10.752], [0.95, 10.071, 5.259], [1.17, 9.033, 12.876], [6.982, 8.707, 7.613], [5.445, 3.518, 6.442], [10.02, 9.323, 19.201], [5.23, 1.832, 10.854], [2.313, 3.588, 6.076], [0.058, 5.784, 7.851], [3.244, 6.778, 8.45], [1.543, 7.163, 14.807], [0.138, 5.9, 6.236], [1.889, 1.726, 8.308], [3.174, 4.132, 12.78], [4.656, 7.613, 8.418], [1.844, 7.624, 8.789], [0.51, 7.797, 13.772], [8.01, 4.005, 9.842], [2.177, 0.62, 5.632], [10.296, 10.442, 8.914], [7.567, 4.96, 12.421], [3.366, 0.189, 11.922], [8.276, 2.427, 11.978], [8.821, 9.131, 5.555], [3.919, 3.954, 5.984], [5.776, 3.847, 8.032], [0.394, 7.495, 5.887], [2.238, 0.575, 7.24], [6.264, 9.827, 5.372], [6.08, 8.624, 11.199], [7.304, 8.705, 6.0], [3.637, 1.54, 11.049], [0.507, 6.747, 9.074], [10.373, 6.637, 12.772], [8.793, 10.134, 9.549], [6.08, 5.55, 9.97], [3.463, 5.954, 9.904], [0.516, 5.437, 11.856], [7.601, 5.665, 6.082], [6.919, 4.729, 8.836], [9.273, 1.766, 13.216], [6.246, 9.563, 12.523], [7.612, 5.646, 7.705], [3.063, 5.962, 7.16], [9.173, 5.46, 5.636], [0.048, 0.983, 12.547], [2.057, 3.175, 7.623], [10.387, 9.056, 6.043], [0.704, 10.024, 10.295], [5.102, 0.3, 6.028], [4.772, 5.942, 10.775], [5.566, 8.991, 8.378], [0.817, 5.831, 10.358], [0.32, 10.011, 11.875], [8.396, 4.01, 11.419], [7.103, 7.134, 5.545], [4.463, 5.079, 12.182], [1.957, 2.213, 5.21], [8.855, 8.713, 10.381], [1.336, 4.87, 5.726], [5.638, 9.495, 9.927], [5.119, 7.361, 11.601], [3.038, 2.797, 11.937], [9.764, 7.677, 9.581], [2.836, 1.569, 9.63], [8.145, 0.675, 13.642], [4.78, 2.977, 19.519], [6.778, 9.859, 15.751], [8.312, 6.917, 21.098], [1.269, 7.195, 23.296], [4.758, 6.899, 21.147], [8.306, 4.4, 20.842], [8.268, 5.829, 24.772], [10.019, 4.53, 24.4], [4.771, 1.946, 23.299], [4.771, 5.826, 24.768], [10.015, 5.518, 20.629], [8.202, 1.675, 21.137], [1.223, 2.891, 19.408], [8.305, 8.152, 19.403], [6.517, 9.779, 24.398], [6.521, 4.533, 24.399], [8.182, 2.352, 17.293], [6.519, 0.228, 20.705], [6.517, 8.306, 23.006], [1.246, 2.514, 17.215], [1.268, 1.944, 23.3], [1.213, 6.903, 21.146], [1.267, 8.635, 24.821], [8.266, 0.577, 24.775], [4.665, 8.084, 19.411], [10.009, 0.221, 20.71], [10.016, 9.78, 24.399], [3.02, 3.056, 23.014], [10.019, 3.056, 23.012], [8.266, 8.636, 24.818], [4.772, 3.386, 24.825], [2.996, 6.855, 19.288], [1.293, 9.644, 20.962], [4.596, 7.794, 17.287], [6.477, 4.088, 19.137], [4.765, 0.577, 24.771], [10.019, 8.306, 23.009], [3.018, 8.307, 23.009], [3.026, 1.521, 19.08], [8.268, 7.194, 23.293], [2.996, 5.467, 20.707], [10.053, 6.808, 19.079], [4.768, 7.195, 23.294], [3.02, 4.53, 24.401], [1.357, 1.679, 21.111], [1.269, 5.825, 24.769], [1.291, 8.033, 17.376], [6.523, 5.534, 20.668], [10.01, 1.615, 19.309], [1.2, 4.375, 20.837], [1.281, 8.18, 19.468], [4.284, 8.108, 14.406], [8.269, 3.387, 24.825], [6.476, 1.587, 19.196], [10.016, 5.777, 22.813], [3.048, 4.018, 19.155], [8.269, 1.944, 23.3], [4.733, 1.678, 21.12], [1.268, 3.384, 24.828], [3.011, 0.528, 22.814], [8.339, 7.788, 17.328], [3.019, 5.779, 22.814], [10.014, 0.528, 22.815], [3.016, 0.226, 20.688], [4.768, 8.634, 24.822], [6.516, 0.528, 22.814], [8.275, 2.894, 19.427], [2.994, 9.379, 19.078], [1.266, 0.576, 24.773], [6.52, 5.778, 22.811], [6.521, 3.057, 23.011], [3.017, 9.782, 24.399], [5.234, 6.372, 13.833], [9.353, 9.204, 11.887], [6.601, 9.512, 18.762], [9.913, 3.187, 16.482], [9.998, 4.061, 18.881], [2.867, 1.205, 17.027], [9.755, 8.319, 14.696], [9.548, 2.846, 14.36], [4.871, 2.062, 16.997], [1.844, 5.002, 12.623], [4.815, 9.61, 20.828], [4.049, 10.136, 13.777], [5.249, 1.402, 14.006], [2.905, 8.164, 16.092], [7.104, 7.237, 14.512], [6.478, 6.972, 19.232], [4.778, 4.386, 20.976], [6.471, 7.975, 16.606], [3.52, 4.053, 14.34], [9.966, 4.217, 11.746], [6.179, 4.819, 14.966], [6.76, 0.758, 17.268], [5.111, 3.083, 15.209], [8.194, 9.623, 20.89], [2.976, 10.262, 15.606], [8.179, 5.288, 14.369], [9.552, 5.214, 15.881], [10.15, 7.074, 16.669], [6.456, 1.247, 12.329], [7.932, 9.169, 14.084]]}, "structure_after_r2SCAN": {"cell_angstrom": [10.5, 10.5, 30.0], "elements": "O O O O O O O O O O Si O O Si O Si O Si Si Si O O Si O Si Si O O O O O O O O O Si Si Si Si O O O O Si Si Si Si O O O O O O Si O Si Si Si O Si Si O O O Si O O O O O O O Hf O O Hf O O O Hf Hf O Hf O Hf Hf Hf Hf O Hf O O Hf O O O Hf Hf Hf O O O O O O O O O O O O Hf Hf O Hf Hf O O O Hf O O Hf O O O O O Hf O O O O O O Hf O O Hf O O O O Hf In O O In O In O O O O O In O In O O O In O O O In In O O In O In In In", "tags": "000000101001100110010111001110000001011111110011010100101011101010111111111211222211112211212122112222211112221211221211111121212122122122112222111111111111111111111111111111", "positions_angstrom": [[5.554, 1.892, 6.148], [6.562, 4.452, 5.64], [10.26, 9.547, 7.585], [0.335, 1.472, 8.704], [4.855, 10.169, 7.512], [3.696, 0.195, 5.172], [7.417, 7.928, 10.661], [0.95, 10.071, 5.259], [1.147, 8.697, 12.668], [6.982, 8.707, 7.613], [5.445, 3.518, 6.442], [9.828, 8.988, 18.829], [5.222, 1.817, 10.816], [2.313, 3.588, 6.076], [0.058, 5.784, 7.851], [3.228, 6.808, 8.256], [1.415, 6.853, 14.611], [0.138, 5.9, 6.236], [1.889, 1.726, 8.308], [3.166, 4.074, 12.642], [4.656, 7.613, 8.418], [1.852, 7.634, 8.754], [0.412, 7.542, 13.591], [7.992, 3.836, 9.688], [2.177, 0.62, 5.632], [10.296, 10.442, 8.914], [7.554, 4.558, 12.255], [3.451, 0.065, 11.867], [8.409, 2.118, 11.724], [8.821, 9.131, 5.555], [3.919, 3.954, 5.984], [5.776, 3.847, 8.032], [0.394, 7.495, 5.887], [2.238, 0.575, 7.24], [6.264, 9.827, 5.372], [5.997, 8.557, 11.103], [7.304, 8.705, 6.0], [3.649, 1.445, 11.032], [0.52, 6.771, 9.038], [10.178, 6.346, 12.685], [8.782, 10.135, 9.529], [6.133, 5.551, 9.974], [3.467, 5.799, 9.606], [0.469, 5.263, 11.723], [7.601, 5.665, 6.082], [6.919, 4.729, 8.836], [9.321, 1.548, 13.068], [6.187, 9.476, 12.441], [7.612, 5.646, 7.705], [3.073, 6.218, 6.86], [9.173, 5.46, 5.636], [0.132, 0.728, 12.55], [2.057, 3.175, 7.623], [10.387, 9.056, 6.043], [0.715, 9.936, 10.229], [5.102, 0.3, 6.028], [4.703, 5.917, 10.571], [5.566, 8.991, 8.378], [0.856, 5.892, 10.339], [0.332, 9.799, 11.792], [8.449, 3.72, 11.225], [7.103, 7.134, 5.545], [4.383, 5.002, 11.933], [1.957, 2.213, 5.21], [8.788, 8.67, 10.275], [1.336, 4.87, 5.726], [5.637, 9.543, 9.896], [4.973, 7.338, 11.402], [3.032, 2.636, 12.008], [9.72, 7.643, 9.503], [2.818, 1.548, 9.636], [8.155, 0.528, 13.565], [4.576, 2.639, 19.064], [6.432, 9.597, 15.372], [8.131, 6.567, 20.664], [1.07, 6.831, 22.857], [4.58, 6.537, 20.71], [8.118, 4.05, 20.406], [8.069, 5.465, 24.333], [9.82, 4.166, 23.962], [4.572, 1.582, 22.86], [4.572, 5.462, 24.329], [9.816, 5.192, 20.196], [8.003, 1.327, 20.697], [1.029, 2.555, 18.996], [8.102, 7.845, 19.008], [6.318, 9.415, 23.959], [6.322, 4.169, 23.96], [7.943, 2.101, 16.854], [6.313, -0.121, 20.284], [6.318, 7.942, 22.567], [1.064, 2.293, 16.829], [1.069, 1.58, 22.861], [1.006, 6.549, 20.72], [1.068, 8.271, 24.382], [8.068, 0.213, 24.336], [4.499, 7.746, 19.028], [9.816, -0.101, 20.284], [9.818, 9.416, 23.96], [2.82, 2.692, 22.575], [9.82, 2.692, 22.574], [8.066, 8.272, 24.379], [4.573, 3.022, 24.386], [2.798, 6.519, 18.869], [1.115, 9.319, 20.558], [4.434, 7.394, 16.934], [6.281, 3.746, 18.7], [4.566, 0.213, 24.332], [9.82, 7.942, 22.57], [2.82, 7.943, 22.57], [2.796, 1.191, 18.667], [8.069, 6.83, 22.854], [2.797, 5.119, 20.269], [9.877, 6.485, 18.633], [4.569, 6.831, 22.855], [2.821, 4.166, 23.962], [1.144, 1.332, 20.682], [1.07, 5.461, 24.33], [1.123, 7.933, 17.034], [6.328, 5.174, 20.23], [9.806, 1.282, 18.859], [0.985, 4.033, 20.401], [1.12, 7.878, 19.094], [4.169, 7.871, 14.17], [8.07, 3.023, 24.386], [6.297, 1.236, 18.76], [9.817, 5.413, 22.374], [2.844, 3.692, 18.73], [8.07, 1.58, 22.862], [4.542, 1.33, 20.669], [1.069, 3.02, 24.389], [2.812, 0.164, 22.375], [8.187, 7.655, 16.921], [2.82, 5.415, 22.375], [9.815, 0.164, 22.376], [2.841, -0.108, 20.272], [4.569, 8.27, 24.383], [6.317, 0.164, 22.375], [8.065, 2.557, 19.005], [2.856, 9.041, 18.705], [1.066, 0.212, 24.334], [6.321, 5.414, 22.372], [6.322, 2.693, 22.572], [2.818, 9.418, 23.96], [5.082, 6.108, 13.727], [9.318, 9.082, 11.794], [6.352, 9.149, 18.387], [9.721, 3.032, 16.203], [9.785, 3.737, 18.425], [2.67, 1.049, 16.6], [9.691, 8.157, 14.489], [9.587, 2.716, 14.107], [4.646, 1.938, 16.757], [1.781, 4.849, 12.523], [4.632, 9.256, 20.465], [4.248, 9.949, 13.678], [5.322, 1.349, 13.938], [2.771, 7.94, 15.805], [7.02, 7.076, 14.126], [6.32, 6.601, 18.789], [4.582, 4.044, 20.526], [6.296, 7.683, 16.27], [3.667, 4.206, 14.178], [10.019, 4.002, 11.451], [6.245, 4.737, 14.877], [6.529, 0.523, 16.822], [5.16, 3.047, 15.091], [7.987, 9.284, 20.483], [2.959, 10.032, 15.329], [8.167, 5.235, 14.064], [9.435, 5.048, 15.625], [10.025, 6.873, 16.391], [6.486, 1.176, 12.224], [7.88, 8.995, 13.866]]}, "run_times": ["melt and quench of 2 cells with the learned potential PET-MAD, 64 runs (174 atoms): 3,226 to 5,689 s each on 4 vCPUs (AMD EPYC, Intel Xeon).", "r²SCAN relaxation, 127 runs (174 atoms): 132 to 1,174 s each on 16 vCPUs (AMD EPYC, Intel Xeon).", "HSE06 single point, 4 runs (174 atoms): 539 to 1,012 s each on 16 vCPUs (AMD EPYC, Intel Xeon)."]}